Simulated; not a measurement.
{"title": "Cl₂ splitting its Cl–Cl bond, from starts over AlCl₂ and N, on bare AlN(10-10) (after 2 Cl₂)", "sort": "a cation's further halogenation", "process": "chemical etching, by neutral molecules or atoms in a vacuum, with no ions, light or solvent", "equation": "*AlCl₂ + Cl₂(g) → *AlCl₂–Cl + Cl (on 1 Al and 1 N), where Cl101 is shared with Al90", "notation": "A star marks an atom that is bound to the rest of the solid, a dot a dangling bond, and (g) one molecule or atom in the gas. A cation is written with every halogen that touches it, shared ones included, and without its other anions, so that isn't its valence.", "surface": "bare AlN(10-10). The surface had already been through *Al + *N + Cl₂(g) → *Al–Cl + *N–Cl. Then came *AlCl + *N + Cl₂(g) → *AlCl–Cl + *N–Cl. Each earlier step gave the lowest such product that a search found, whatever its barrier. A freer search of one of those steps ended with another bond broken, and the search for this step didn't start from that form, whatever its energy.", "molecules": ["Cl₂, chlorine"], "series": [{"series": "A molecule parts over two of the surface's atoms (the etchant: Cl₂; the proton's relay: none; the earlier steps: 2 × Cl₂ on one cation; the atoms to which its halves are drawn: a cation and N)", "what_changes": "the surface and its site", "here": "bare AlN(10-10); Al and N"}, {"series": "A molecule parts over two of the surface's atoms (the etchant: Cl₂; the proton's relay: none; the surface: bare AlN(10-10); the atoms to which its halves are drawn: Al and N; the earlier steps' gas: Cl₂)", "what_changes": "the number of earlier steps on that atom", "here": "2"}], "method": {"slab": "The slab was cut from the bulk crystal, with 4 bilayers and a bare, relaxed back. The lowest 2 are held. For this record DFT relaxed all but the 48 held atoms of the slab's 100 (Al₄₈N₄₈Cl₄), in a periodic cell of 10.56 by 9.95 Å at 118° (0.93 nm²) that is 27.5 Å high.", "dft": "Plane-wave PAW DFT in our DFT code, with a cutoff of 510 eV (around which the plane waves fade out), the Γ point alone, Gaussian smearing of 0.01 eV and a dipole correction. Each gas is one molecule in a box, at the same cutoff. Structures were converged on r²SCAN+rVV10's own forces, to 0.03 eV/Å unless a doubt says otherwise, by our optimiser, in which a learned potential only chooses the next point. Each energy is then a single point with a search for lower electronic states, magnetic ones included. The values in HSE06-D3(BJ), rev-vdW-DF2, RPBE and ωB97M-V are such single points on r²SCAN+rVV10's structures, and not those methods' own minima or saddles. RPBE has no dispersion term, so can put a state that dispersion binds, as it does a large adsorbed molecule, far too high. VASP 6.6.1 repeated r²SCAN+rVV10's single points, with its own PAW datasets and a cutoff of 600 eV.", "search": "Paths were searched with the potential PET-MAD (PET-MAD-S 1.6, learned from r²SCAN without spin), with D3(BJ) added. From 4 choices of reacting atoms it relaxed 112 poses with the bonds half made, tried to climb from 16 of them to saddles, and drove the bonds from 10 other starts, and found 14 paths, repeats included. The choices were of these sorts: over two bonded atoms; over two atoms that aren't bonded. 3 of the lowest paths were then tried in DFT. The record gives one that runs downhill from the gas if there is one, and otherwise the lowest, preferring those without side reactions. Each saddle has a negative curvature in DFT, and was followed down on both sides. A lower path, or another reaction altogether, may exist. Any barrier between the gas and the path's start wasn't searched for in DFT. Beside those counts, a second search from 37 new starts, with another learned potential, offered DFT one further path. The path that is given came from it.", "zero_point_terms": "They are harmonic, from the vibrations of 12 atoms at and around the reacting bonds, with all the others held.", "warnings": "The optimiser's points go through the program's interface for dynamics, which can warn of a trajectory's energy whenever the search jumps to an unrelated structure. A real change of electronic state at a given structure shows against its single point, and is then listed as a doubt."}, "known_errors": ["This sort of step hasn't been checked against measurements. Where 17 saddles from the same search were set against experiments, mostly for small molecules on silicon and metals, r²SCAN+rVV10's energy from the gas was off by 0.38 eV on average (70% of their mean size), and too low in 16.", "In a random 44 steps with a whole barrier, a harder search from another seed moved that by a mean 0.04 eV (3%), and lowered no highest saddle by over 0.05 eV, but in two it found only a barrier 0.3 or 0.5 eV (5 or 48%) higher. Of eight with a partial or stray path, it lowered one by 1.05 eV (75% of those barriers' mean). Of 11 with no barrier, it gave a saddle in one. ", "Energies are electronic ones, extrapolated to no smearing, with no zero-point, thermal or entropy terms and no spin–orbit coupling. They hold for this slab and coverage, and the slab's size wasn't varied for this case.", "A surface that earlier steps prepared may not be in its lowest form. "], "doubts": ["In this step both of the molecule's halves form new bonds. A step in which one atom is taken and the rest escapes as a radical wasn't searched, and may be easier.", "Some of these results are doubtful; see the notes after them."], "reacting_bonds": {"mechanism_searched": "The molecule's Cl goes to Al. Its other Cl is drawn towards N, but may end elsewhere.", "site_and_mechanism": "over two atoms that aren't bonded", "bonds_to_form": ["Al85–Cl101"], "bonds_to_break": ["Cl101–Cl102"], "pairs_that_the_search_drew_together": ["N93–Cl102"]}, "outcome": "One saddle was found on the path. The path's end is barely a minimum, and would hardly last. The reacting atom loses a halogen on the way, so the path doesn't end in the named product. On its path the gas has already split at other atoms by the path's start, at -3.32 eV in r²SCAN+rVV10, and the way on to the named cation is uphill.", "values": [{"quantity": "barrier, for a later part of the step, on a path to another product", "definition": "The energy of the saddle less that of the path's start.", "eV": {"r²SCAN+rVV10": 0.13, "HSE06-D3(BJ)": 0.15, "rev-vdW-DF2": 0.09, "RPBE": 0.12, "ωB97M-V": 0.13, "r²SCAN+rVV10 in VASP": 0.15}, "agreement": "The slab's 4 methods with dispersion span 0.06 eV, or 46% of r²SCAN+rVV10's value.", "zero_point_term_to_add_eV": {"r²SCAN+rVV10": -0.02}}, {"quantity": "saddle's energy from the gas, for a later part of the step, on a path to another product", "definition": "The energy of the saddle less that of the reactants apart. It's negative where the saddle lies below the gas's level.", "eV": {"r²SCAN+rVV10": -3.19, "HSE06-D3(BJ)": -3.23, "rev-vdW-DF2": -2.95, "RPBE": -2.13, "ωB97M-V": -3.2, "r²SCAN+rVV10 in VASP": -3.21}, "agreement": "The slab's 4 methods with dispersion agree on the sign, and span 0.28 eV, or 9% of r²SCAN+rVV10's value. RPBE, without dispersion, has the same sign as r²SCAN+rVV10.", "zero_point_term_to_add_eV": {"r²SCAN+rVV10": 0.02}}, {"quantity": "reverse barrier, for a part of the step, with further reactions", "definition": "The energy of the saddle less that of the path's end. It isn't that of the equation as written, since other bonds have changed too (in the path's end, Al85–Cl97 parted).", "eV": {"r²SCAN+rVV10": 0.0, "HSE06-D3(BJ)": 0.0, "rev-vdW-DF2": 0.0, "RPBE": 0.0, "ωB97M-V": 0.0, "r²SCAN+rVV10 in VASP": 0.0}, "agreement": "The slab's 4 methods with dispersion span 0.00 eV.", "zero_point_term_to_add_eV": {"r²SCAN+rVV10": 0.0}}, {"quantity": "adsorption energy", "definition": "The energy of the adsorbed complex less that of the reactants apart. It's negative where the gas binds, before it reacts. Only places near the reacting sites were searched.", "eV": {"r²SCAN+rVV10": -1.22, "HSE06-D3(BJ)": -1.07, "rev-vdW-DF2": -1.19, "RPBE": -0.61, "ωB97M-V": -0.61, "r²SCAN+rVV10 in VASP": -1.23}, "agreement": "The slab's 4 methods with dispersion agree on the sign, and span 0.61 eV, or 50% of r²SCAN+rVV10's value. RPBE, without dispersion, has the same sign as r²SCAN+rVV10.", "zero_point_term_to_add_eV": {"r²SCAN+rVV10": 0.03}}, {"quantity": "reaction energy, with further reactions", "definition": "The energy of the path's end less that of the reactants apart. It's negative where the step releases energy. The product is the minimum in which this path ends, and may not be the lowest. It isn't that of the equation as written, since other bonds have changed too (in the path's end, Al85–Cl97 parted).", "eV": {"r²SCAN+rVV10": -3.19, "HSE06-D3(BJ)": -3.23, "rev-vdW-DF2": -2.95, "RPBE": -2.13, "ωB97M-V": -3.2, "r²SCAN+rVV10 in VASP": -3.21}, "agreement": "The slab's 4 methods with dispersion agree on the sign, and span 0.28 eV, or 9% of r²SCAN+rVV10's value. RPBE, without dispersion, has the same sign as r²SCAN+rVV10.", "zero_point_term_to_add_eV": {"r²SCAN+rVV10": 0.02}}], "notes": ["No rate is given, since the barrier or the vibrations that were calculated don't support one."], "states": {"about": "All of these are r²SCAN+rVV10's, unless a key names another method. An atom's number is its place in the cell, and a bonded neighbour is any atom within about 1.3 times the sum of the covalent radii, which at a saddle can be a mere contact. Energies count from the surface before the step, with any arriving gas far away. An imaginary wavenumber is from DFT's curvature along a direction that the optimiser's model gave, so its size is a lower limit. A slab's gap and edges are those of the whole thin slab at its k-points, surface states and underside included, so they aren't the material's own. Where a molecule has no bound empty level, its LUMO is a state of its box. The dipole is the whole cell's, and is positive where its positive end is on top.", "in_order": [{"state": "the surface before the step", "is": "a minimum", "bonded_neighbours_Å": {"Al85": "N79 1.91, N81 1.91, N91 1.95, Cl97 2.47, Cl99 2.47", "N93": "Al76 1.78, Al87 1.80, Al78 1.81"}, "bader_charges_e": {"Al85": 2.5, "N93": -2.43}, "gap_eV": {"r²SCAN+rVV10": 2.37, "HSE06-D3(BJ)": 3.46}, "band_edges_from_the_vacuum_eV": {"r²SCAN+rVV10": {"highest_filled": -6.0, "lowest_empty": -3.63}, "HSE06-D3(BJ)": {"highest_filled": -6.55, "lowest_empty": -3.08}}, "dipole_e_Å": -0.23}, {"state": "the arriving gas", "is": "a molecule of Cl₂", "lengths_Å": {"Cl101–Cl102": 1.99}, "bonded_neighbours_Å": {"Cl101": "Cl102 1.99", "Cl102": "Cl101 1.99"}, "bader_charges_e": {"Cl101": 0.0, "Cl102": 0.0}, "homo_lumo_gap_eV": {"r²SCAN+rVV10": 3.47, "HSE06-D3(BJ)": 4.75}}, {"state": "the adsorbed complex", "is": "a minimum off the path, the lowest that was found with the gas whole, which may lie at another site", "energy_eV": -1.22, "lengths_Å": {"Cl101–Cl102": 2.22, "Cl102–Al89": 2.24, "Cl102–N95": 2.3}, "bonded_neighbours_Å": {"Al89": "N95 1.83, N83 1.84, N80 1.86, Cl102 2.24", "N95": "Al73 1.82, Al89 1.83, Al78 1.85", "Cl101": "Cl102 2.22", "Cl102": "Cl101 2.22, Al89 2.24"}, "bader_charges_e": {"Al89": 2.49, "N95": -2.07, "Cl101": -0.25, "Cl102": -0.21, "sum over the atoms from the gas": -0.46}, "gap_eV": {"r²SCAN+rVV10": 2.11, "HSE06-D3(BJ)": 3.0}, "dipole_e_Å": -0.57, "other_bonds_since_the_reactants": "Al89–Cl102 formed"}, {"state": "the path's start", "is": "a minimum", "energy_eV": -3.32, "lengths_Å": {"Al85–Cl101": 3.79, "Cl101–Cl102": 3.48, "N93–Cl102": 1.78}, "bonded_neighbours_Å": {"Al85": "N79 1.87, N81 1.89, N91 1.95, Cl99 2.15", "N93": "Cl102 1.78, Al76 1.89, Al78 1.96, Al87 1.96", "Cl101": "Al90 2.15", "Cl102": "N93 1.78, Al88 2.72, Al78 2.84"}, "bader_charges_e": {"Al85": 2.49, "N93": -1.64, "Cl101": -0.85, "Cl102": -0.1, "sum over the atoms from the gas": -0.95}, "gap_eV": {"r²SCAN+rVV10": 2.04, "HSE06-D3(BJ)": 3.13}, "dipole_e_Å": -0.53, "other_bonds_since_the_reactants": "Al78–Cl102, Al88–Cl102, Al89–Cl97 and Al90–Cl101 formed, and Al85–Cl97 and Al90–Cl99 parted"}, {"state": "the saddle", "is": "a saddle", "energy_eV": -3.19, "lengths_Å": {"Al85–Cl101": 2.69, "Cl101–Cl102": 4.53, "N93–Cl102": 1.79}, "angles_deg": {"Cl102–Cl101–Al85": 130}, "imaginary_wavenumber_per_cm": 32, "bonded_neighbours_Å": {"Al85": "N79 1.89, N81 1.92, N91 1.95, Cl99 2.34, Cl101 2.69", "N93": "Cl102 1.79, Al76 1.90, Al78 1.95, Al87 1.99", "Cl101": "Al90 2.26, Al85 2.69", "Cl102": "N93 1.79, Al88 2.73"}, "bader_charges_e": {"Al85": 2.49, "N93": -1.61, "Cl101": -0.85, "Cl102": -0.12, "sum over the atoms from the gas": -0.97}, "gap_eV": {"r²SCAN+rVV10": 2.09, "HSE06-D3(BJ)": 3.19}, "dipole_e_Å": -0.35, "other_bonds_since_the_reactants": "Al87–Cl99, Al88–Cl102, Al89–Cl97 and Al90–Cl101 formed, and Al85–Cl97 and Al90–Cl99 parted"}, {"state": "the path's end", "is": "a minimum", "energy_eV": -3.19, "lengths_Å": {"Al85–Cl101": 2.59, "Cl101–Cl102": 4.62, "N93–Cl102": 1.79}, "bonded_neighbours_Å": {"Al85": "N79 1.90, N81 1.92, N91 1.96, Cl99 2.37, Cl101 2.59", "N93": "Cl102 1.79, Al76 1.90, Al78 1.95, Al87 1.99", "Cl101": "Al90 2.29, Al85 2.59", "Cl102": "N93 1.79, Al88 2.73"}, "bader_charges_e": {"Al85": 2.49, "N93": -1.61, "Cl101": -0.85, "Cl102": -0.13, "sum over the atoms from the gas": -0.97}, "gap_eV": {"r²SCAN+rVV10": 2.11, "HSE06-D3(BJ)": 3.21}, "dipole_e_Å": -0.34, "other_bonds_since_the_reactants": "Al87–Cl99, Al88–Cl102, Al89–Cl97 and Al90–Cl101 formed, and Al85–Cl97 and Al90–Cl99 parted"}]}, "structures": {"about": "Positions in Å of the reacting groups and the atoms that hold them, with the vacuum along +z. The minima and saddles are r²SCAN+rVV10's. The slab is periodic in its plane, so two bonded atoms may be printed a cell apart.", "the path's start": "Al76 -1.93 10.25 13.95; Al78 0.88 11.75 14.01; N79 -3.20 6.09 14.09; N81 -0.47 7.58 14.06; Al85 -2.10 7.32 14.98; Al87 0.71 8.75 14.98; Al88 -1.74 13.24 14.77; Al90 -4.93 5.94 14.98; N91 -3.07 9.00 14.82; N93 -0.29 10.43 14.87; Cl99 -1.41 7.34 17.01; Cl101 -4.65 5.42 17.05; Cl102 -0.65 11.34 16.36", "the saddle": "Al76 -1.92 10.23 13.98; Al78 0.88 11.75 14.01; N79 -3.16 6.11 13.98; N81 -0.51 7.56 14.03; Al85 -2.12 7.28 15.04; Al87 0.65 8.70 15.09; Al88 -1.75 13.25 14.76; Al90 -4.83 5.97 14.90; N91 -3.07 8.98 14.86; N93 -0.27 10.45 14.90; Cl99 -0.76 7.81 16.86; Cl101 -3.70 6.10 16.85; Cl102 -0.66 11.36 16.39", "the path's end": "Al76 -1.92 10.23 13.98; Al78 0.89 11.75 14.01; N79 -3.16 6.11 13.97; N81 -0.51 7.56 14.04; Al85 -2.12 7.28 15.05; Al87 0.65 8.70 15.09; Al88 -1.75 13.25 14.76; Al90 -4.83 5.97 14.88; N91 -3.07 8.98 14.86; N93 -0.27 10.45 14.90; Cl99 -0.71 7.84 16.87; Cl101 -3.62 6.16 16.83; Cl102 -0.66 11.36 16.39"}, "notes_on_the_results": {"doubts": ["At the path's start Cl101–Cl102 parted already. No saddle was located for that, and one may lie higher.", "By the path's end, Al85–Cl97 parted too. The search didn't ask for that, and the energies include it.", "One of the potential's lowest adsorbed complexes reacted as DFT relaxed it, by this step or another, so there may be a way with no barrier."]}, "run_times": ["search for the lowest product with the learned potential PET-MAD and D3(BJ), 4 runs (98 to 102 atoms): 226 to 288 s each on 16 vCPUs (AMD EPYC, Intel Xeon).", "r²SCAN+rVV10 relaxation in our DFT code, with the learned potential PET-MAD choosing the steps, 9 runs (96 to 102 atoms): 19 to 127 s each on 16 vCPUs (AMD EPYC).", "r²SCAN+rVV10 single point in our DFT code, with a search for lower electronic states, 12 runs (96 to 102 atoms): 25 to 43 s each on 16 vCPUs (AMD EPYC).", "r²SCAN+rVV10 relaxation of a molecule in our DFT code, with the learned potential PET-MAD choosing the steps (2 atoms): 10 s on 8 vCPUs (AMD EPYC).", "r²SCAN+rVV10 single point of a molecule in our DFT code, with a search for lower electronic states (2 atoms): 13 s on 8 vCPUs (AMD EPYC).", "relaxations with the learned potential PET-MAD and D3(BJ) (100 atoms): 188 s on 8 vCPUs (AMD EPYC).", "search for the step's paths with the learned potential PET-MAD and D3(BJ) (102 atoms): 1,815 s on 16 vCPUs (AMD EPYC).", "starts for a second search with the learned potential PET-MAD and D3(BJ) (102 atoms): 388 s on 8 vCPUs (AMD EPYC).", "searches for saddles and their ends with a learned potential, and not DFT (102 atoms): 147 s on one shared H100.", "single points on a second search's paths with the learned potential PET-MAD and D3(BJ) (102 atoms): 75 s on 4 vCPUs (AMD EPYC).", "r²SCAN+rVV10 search for saddles and their ends in our DFT code, with the learned potential PET-MAD choosing the steps, 3 runs (102 atoms): 254 to 477 s each on 16 vCPUs (AMD EPYC).", "rev-vdW-DF2 single point of a molecule in our DFT code, with a search for lower electronic states (2 atoms): 9 s on 8 vCPUs (AMD EPYC).", "RPBE single point of a molecule in our DFT code, with a search for lower electronic states (2 atoms): 5 s on 8 vCPUs (AMD EPYC).", "HSE06-D3(BJ) single point of a molecule in our DFT code, with a search for lower electronic states (2 atoms): 9 s on 8 vCPUs (AMD EPYC).", "ωB97M-V single point of a molecule in our DFT code, with a search for lower electronic states (2 atoms): 19 s on 8 vCPUs (AMD EPYC).", "rev-vdW-DF2 single point in our DFT code, with a search for lower electronic states, 2 runs (100 to 102 atoms): 23 to 77 s each on 16 vCPUs (AMD EPYC, Intel Xeon).", "RPBE single point in our DFT code, with a search for lower electronic states, 2 runs (100 to 102 atoms): 14 to 22 s each on 16 vCPUs (AMD EPYC).", "HSE06-D3(BJ) single point in our DFT code, with a search for lower electronic states, 2 runs (100 to 102 atoms): 10 to 12 s each on one H200.", "ωB97M-V single point in our DFT code, with a search for lower electronic states (100 atoms): 21 s on one H100.", "rev-vdW-DF2 single points on 3 structures in our DFT code, with a search for lower electronic states (102 atoms): 74 s on 16 vCPUs (AMD EPYC).", "RPBE single points on 3 structures in our DFT code, with a search for lower electronic states (102 atoms): 41 s on 16 vCPUs (AMD EPYC).", "HSE06-D3(BJ) single points on 3 structures in our DFT code, with a search for lower electronic states (102 atoms): 32 s on one H200.", "ωB97M-V single points on 3 structures in our DFT code, with a search for lower electronic states (102 atoms): 39 s on one H200.", "r²SCAN+rVV10 force constants by finite differences in our DFT code, 5 runs (100 to 102 atoms): 213 to 404 s each on 16 vCPUs (AMD EPYC).", "r²SCAN+rVV10 force constants by finite differences in our DFT code (2 atoms): 23 s on 8 vCPUs (AMD EPYC).", "ωB97M-V single point in our DFT code, with a search for lower electronic states (102 atoms): 20 s on one H200."]}